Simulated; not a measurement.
{"formula": "SrCaGaAl", "space_group": "Amm2", "property": "Bader charges", "method": {"name": "r²SCAN, with Bader's analysis of the density", "program": "our DFT code", "known_error": "In our tests on over 100 crystals, our DFT code's and VASP's mean charges of an element differed by 0.01 e in the median, and by about 0.3 e at most, in perchlorates, where our DFT code's match a calculation with all the electrons."}, "notes": ["A Bader charge is not an oxidation state: in a salt it's usually smaller, and in an alloy it also counts how the atoms share the space.", "Our own script averages the atoms' charges, and gives any maximum of the density on a bond between two like atoms of a non-metal or metalloid to those atoms.", "Electrons between the atoms, as in an electride, count as an atom's unless the density has a maximum there."], "values": {"mean_charges_e": {"Sr": 1.3, "Ca": 1.33, "Ga": -2.03, "Al": -0.6}, "mean_basin_volumes_Å3": {"Sr": 22.9, "Ca": 17.8, "Ga": 43.5, "Al": 36.2}}, "structure": {"cell": {"a": 4.388, "b": 4.672, "c": 11.759}, "sites": [["Sr", "2a", 0, 0, 0], ["Ca", "2b", 0.5, 0, 0.2821], ["Ga", "2b", 0.5, 0, 0.5898], ["Al", "2a", 0, 0, 0.7054]], "relaxed_in": "r²SCAN", "starting_structure": "a calculated one from the Alexandria database"}, "ground_state": {"method": "r²SCAN", "program": "our DFT code", "energy_above_hull_meV_per_atom": 41, "magnetic_order": "none"}, "run_times": {"this_property": ["Our DFT code, r²SCAN single point with Bader charges (4 atoms, 1,760 k-points): 41 s on 4 vCPUs (AMD EPYC)."]}}